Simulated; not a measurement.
{"formula": "BaZrS3", "space_group": "Pnma", "property": "relaxed structure and ground state", "method": {"name": "r²SCAN+D4", "program": "dft", "in_general": "The crystal is relaxed with density functional theory in a plane-wave PAW code, using r²SCAN+D4, with spin. That is r²SCAN, a meta-GGA functional, with the D4 correction for dispersion forces. DFT starts from a learned potential's guess (PET-MAD or PET-OMat) where that lies near the starting structure, and from the starting structure too where the guess goes far. A few collinear magnetic orders are tried wherever a moment survives, and the relaxation keeps the starting symmetry unless such an order lowers it. All this is at 0 K, for perfectly ordered crystals, without zero-point energy, spin–orbit coupling or a Hubbard U. D4 adds an attraction between pairs of atoms, whose strength goes by their elements, their numbers of neighbours and their estimated charges, and a term for triples. For many elements the pairs' strength can change abruptly with the number of neighbours, which put steps of up to 40 meV per atom in the energies of their measured crystals as we scaled the cells. Such steps turned up with Be, Na, Mg, K, Ca, Cr, Mn, Fe, Co, Ni, Rb, Sr, Tc, Ru, Pd, In, Sn, Cs, Ba, Eu, Re, Os, Tl and Pb, though seldom with some of them. Smaller ones, of up to about 7 meV per atom, also turned up with some of the other elements, most often Mo and W."}, "notes": ["The dispersion term of r²SCAN+D4 can change abruptly with an atom's number of neighbours. As we scaled measured crystals' cells, this put steps of up to 10 meV per atom in the energies of some with Ba. We didn't check this crystal or its elements' references for such a step. One could make its cell and energy wrong."], "values": {"volume_Å3_per_atom": 24.95, "density_g_per_cm3": 4.32, "formation_energy_eV_per_atom": -2.157, "band_gap_eV": 1.35, "least_direct_gap_eV": 1.35, "magnetic_order": "none"}, "structure": {"cell": {"a": 7.11, "b": 10.001, "c": 7.019}, "sites": [["Ba", "4c", 0.0469, 0.25, 0.4901], ["Zr", "4a", 0, 0, 0], ["S", "4c", 0.4945, 0.25, 0.5634], ["S", "8d", 0.2108, 0.5331, 0.7109]], "relaxed_in": "r²SCAN+D4", "starting_structure": "a calculated one from the Materials Project", "before_relaxation": {"space_group": "Pnma", "cell": {"a": 7.134, "b": 10.042, "c": 7.064}, "sites": [["Ba", "4c", 0.043, 0.25, 0.4912], ["Zr", "4a", 0, 0, 0], ["S", "4c", 0.4942, 0.25, 0.5609], ["S", "8d", 0.2133, 0.5318, 0.7134]]}}, "notes_on_the_results": {"notes": ["Relaxed BaZrS₃: space group Pnma, 20 atoms in the primitive cell, 24.95 Å³ per atom, 4.32 g/cm³", "Neighbours: Ba has 10 S (8 at 3.16 to 3.43 and 2 at 3.90 to 3.96 Å) [2 more S at 4.26 Å]. Zr has 6 S (4 at 2.54 and 2 at 2.55 Å) [ZrS₆ octahedron]. S1 has 2 Zr at 2.54 Å (160° apart) and 4 Ba (2 at 3.16 to 3.22 and 2 at 3.90 to 3.96 Å). S2 has 2 Zr at 2.54 and 2.55 Å (157° apart) and 3 Ba (1 at 3.17, 1 at 3.39 and 1 at 3.43 Å).", "Formation energy: −2.157 eV per atom, from bcc Ba (space group Im-3m), ω-Zr (space group P6/mmm; r²SCAN+D4 puts this form 13 meV per atom lower than hcp Zr) and orthorhombic S₈ (space group Fddd).", "Magnetism: no moments survive from a start with parallel spins.", "Band gap (r²SCAN+D4): 1.35 eV, direct, at Γ."]}, "run_times": {"this_calculation": ["r²SCAN+D4 single point, 2 runs (20 atoms): 32 s (24 k-points, spin-polarised) and 58 s (72 k-points) on 4 vCPUs (Intel Xeon).", "r²SCAN+D4 relaxation (20 atoms, 24 k-points, 5 steps): 7 s on 16 vCPUs (AMD EPYC).", "r²SCAN+D4 single point with band energies, 2 runs (20 atoms, 24 k-points): 7 s (bands at 54 k-points) and 10 s (bands at 27 k-points) on 16 vCPUs.", "Together these used 12 vCPU-minutes."]}}